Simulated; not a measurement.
{"formula": "FeCrSe4", "space_group": "C2/m", "property": "band gap", "method": {"name": "HSE06, without phonons or spin–orbit coupling", "program": "dft", "known_error": "In our tests HSE06 left no gap in two magnets that are measured to have one of about 1 eV or more."}, "notes": ["The calculation keeps the crystal's symmetry, so it could miss a gap that needs orbitals or charges to order, or atoms to pair.", "The remaining notes are on the crystal's structure and ground state.", "Without a U, r²SCAN+rVV10 can turn an insulating sulfide or selenide with moments into a metal, as r²SCAN did GaV₄S₈ in our tests, though most such metals had no gap in HSE06 either.", "r²SCAN+rVV10 can give a metal moments that are too large, or that the real one lacks, and can choose the wrong order."], "structure": {"cell": {"a": 11.394, "b": 7.092, "c": 8.145, "beta": 133.09}, "sites": [["Fe", "4i", 0.2367, 0, 0.4822], ["Cr", "4g", 0, 0.246, 0], ["Se", "4i", 0.0494, 0, 0.8339], ["Se", "4i", 0.468, 0, 0.1778], ["Se", "8j", 0.2087, 0.2493, 0.6594]], "relaxed_in": "r²SCAN+rVV10", "starting_structure": "a calculated one from the Alexandria database"}, "values": {"band_gap_eV": 0.0}, "ground_state": {"method": "r²SCAN+rVV10", "program": "dft", "energy_above_hull_meV_per_atom": 46, "band_gap_eV": 0.0, "magnetic_order": "antiferromagnetic"}, "notes_on_the_results": {"notes": ["The remaining notes are on the crystal's structure and ground state.", "The crystal's relaxation began in space group P2/m with 6 atoms in the primitive cell, and didn't keep that symmetry."]}, "run_times": {"this_property": ["HSE06 single point with band energies, 2 runs (24 atoms, 32 k-points, bands at 10 k-points, spin-polarised): 1.8 to 2.4 min each on 32 vCPUs.", "PBEsol+U single point, 6 runs (24 atoms, 9 k-points, spin-polarised): 29 to 48 s each on 4 vCPUs (Intel Xeon), summing to 3.9 min.", "PBEsol+U search for the lowest filling of the orbitals (24 atoms, 9 k-points, spin-polarised, light settings): 5.3 min on 4 vCPUs (Intel Xeon).", "Together these used 2.8 vCPU-hours."]}}